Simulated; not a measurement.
{"formula": "ZrSn3", "space_group": "Cmcm", "property": "relaxed structure and formation energy", "method": {"name": "r²SCAN", "program": "dft", "known_error": "On alloys and other crystals with few anions or none in our tests, it missed measured formation enthalpies by 0.05 eV per atom and volumes by 1.5% on average. Its competing phases and elements may have used any of our builds. Put on one zero, their energies agreed within 0.13 meV per atom in nine of ten, but about one magnetic run in fifty ended in another state."}, "notes": ["A learned potential took the relaxation's first steps, and DFT finished it. No distortion of lower symmetry was looked for, except any that an order of spins or orbitals brings, so the crystal may be unstable against one.", "The values with spin–orbit coupling rest on a further run, with no atom moved. All the others leave it out.", "The hull is built from a list of measured and predicted phases of these elements, in the same method. Most of those were relaxed by a learned potential and then loosely by DFT, which in a few left the potential's cell as it was.", "In our tests the cohesive energies of 22 transition metals missed by 0.4 eV per atom on average, and a compound carries its elements' errors in proportion.", "The states at the Fermi level are averaged over about 0.1 eV.", "A label such as Sn1 counts that element's sites, in the structure's order.", "The formation energy is relative to ω-Zr (lower in r²SCAN than its usual form) and grey Sn.", "r²SCAN puts grey tin, the reference for Sn, about 0.1 eV per atom too far below white tin, the metal (against the real difference in Mehl et al., arXiv:2010.07168). So a metal's formation energy can be about 0.1 eV too high for each Sn atom, as our fit to measured intermetallics also finds, with a wide scatter. That changes its energy above the hull only where elemental Sn is a competing phase."], "values": {"formation_energy_eV_per_atom": -0.235, "energy_above_hull_meV_per_atom": 91, "cohesive_energy_eV_per_atom": 4.1, "band_gap_eV": 0.0, "states_at_fermi_level_per_eV_per_atom": 0.32, "unenhanced_sommerfeld_coefficient_mJ_per_K2_per_mol_of_atoms": 0.76, "density_g_per_cm3": 7.65, "volume_Å3_per_atom": 24.27, "magnetic_order": "none", "formation_energy_with_spin_orbit_eV_per_atom": -0.235, "band_gap_with_spin_orbit_eV": 0.0, "states_at_fermi_level_with_spin_orbit_per_eV_per_atom": 0.32, "dimensions_of_bonding": 3, "is_polar": false, "nearest_neighbours_Å": {"Sn–Sn": 2.89, "Zr–Sn": 3.06}, "neighbours": {"Zr": "10 Sn at 3.06 to 3.43 Å", "Sn1": "6 Sn (2 at 2.96, 2 at 3.56 and 2 at 3.58 Å) and 6 Zr (4 at 3.09 and 2 at 3.43 Å) [distorted cuboctahedron]", "Sn2": "7 Sn (1 at 2.89, 4 at 3.02 and 2 at 3.58 Å) and 2 Zr at 3.06 Å", "Sn3": "7 Sn (1 at 2.89, 4 at 3.02 and 2 at 3.56 Å) and 2 Zr at 3.07 Å"}, "shortest_distances_of_other_pairs_Å": {"Zr–Zr": 3.98}, "lowest_mixture_of_other_formulas": [{"formula": "ZrSn2", "space_group": "Fddd", "share_of_atoms": 0.75, "formation_energy_eV_per_atom": -0.434, "structure_is_from": "the Materials Project"}, {"formula": "Sn", "share_of_atoms": 0.25}], "energy_above_that_mixture_meV_per_atom": 91}, "structure": {"cell": {"a": 4.249, "b": 21.3, "c": 4.291}, "sites": [["Zr", "4c", 0, 0.0787, 0.25], ["Sn", "4c", 0, 0.4521, 0.25], ["Sn", "4c", 0, 0.6824, 0.25], ["Sn", "4c", 0, 0.818, 0.25]], "relaxed_in": "r²SCAN", "before_relaxation": {"source": "a calculated one from the Alexandria database", "space_group": "Cmcm", "cell": {"a": 4.272, "b": 21.297, "c": 4.329}, "sites": [["Zr", "4c", 0, 0.0772, 0.25], ["Sn", "4c", 0, 0.4512, 0.25], ["Sn", "4c", 0, 0.6815, 0.25], ["Sn", "4c", 0, 0.8188, 0.25]]}}, "notes_on_the_results": {"notes": ["Another structure of this formula, one from the Materials Project in space group I4/mmm, lies 149 meV per atom above the crystal.", "No lower state came from starting with parallel or opposed spins."]}, "run_times": {"relaxation_and_ground_state": ["The learned potential PET-MAD, first guess at the structure, which DFT may not use (8 atoms): 12 s on 4 vCPUs (AMD EPYC).", "r²SCAN single point, 7 runs (8 atoms): from 7 s (160 k-points, light settings) to 30 s (480 k-points) on 4 vCPUs, summing to 1.8 min.", "r²SCAN single point, 4 runs (16 atoms, spin-polarised, light settings): from 6 s (80 k-points) to 15 s (144 k-points) on 16 vCPUs (AMD EPYC), summing to 39 s.", "r²SCAN relaxation (8 atoms, 243 k-points, 5 steps): 7 s on 16 vCPUs (AMD EPYC).", "r²SCAN single point with band energies (8 atoms, 270 k-points, bands at 236 k-points): 11 s on 16 vCPUs (Intel Xeon).", "r²SCAN single point with density of states (8 atoms, 100 k-points, 800-point k-mesh for the density of states): 13 s on 4 vCPUs (AMD EPYC).", "r²SCAN+SOC single point with density of states (8 atoms, 100 k-points, 800-point k-mesh for the density of states): 20 s on 16 vCPUs (AMD EPYC).", "Together these used 29 vCPU-minutes."]}}